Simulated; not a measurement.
{"formula": "Ba2MgSbAs", "space_group": "Cmc2_1", "property": "Seebeck coefficient against doping and temperature", "of": {"carriers": "holes"}, "method": {"name": "Boltzmann equation at a constant relaxation time, on HSE06's bands with spin–orbit coupling, as our own script fitted them to its levels and r²SCAN's", "program": "The DFT code and BoltzTraP2 26.3.1", "known_error": "In our only tests with gaps over 1 eV in r²SCAN, on three oxides and TiCoSb, whose gaps reach 2.2 eV, it fell short of all 14 measured coefficients, typically by a third. Our checks add no k-points between the lines that a note describes, so a value can occasionally be off by several times what they show, above all where many bands cross near an edge, as in a supercell."}, "notes": ["Each mass is that of one parabolic band with as many holes and the same conductivity or Seebeck coefficient.", "The values without an axis are for grains of all orientations side by side.", "While one sign of carrier conducts, the coefficient depends on how the relaxation time changes with energy, and not on its length. The second set of values has scattering in proportion to the density of states, which in doped crystals missed measurements by more, nearly always falling short, and sometimes had the wrong sign.", "The highest power factor is sought among the dopings of 10¹⁷ to 10²¹ per cm³ that give the coefficient the carriers' own sign, and leave the Fermi level within 0.5 eV of the gap.", "Doping only moves the Fermi level in the static crystal's bands, which is crude at 10²¹ per cm³. Phonon drag and polarons are left out, and whether the crystal can be so doped or so heated isn't calculated.", "The remaining notes are on the crystal's structure and ground state.", "Without spin–orbit coupling, a narrow gap in r²SCAN+rVV10 of a compound of Sb, Te, Hg or Tl can be too wide as well as too narrow.", "With spin–orbit coupling a gap in r²SCAN+rVV10 is usually too narrow, so it needn't be nearer the real one than the gap without."], "structure": {"cell": {"a": 4.781, "b": 18.314, "c": 7.948}, "sites": [["Ba", "4a", 0, 0.0312, 0], ["Ba", "4a", 0, 0.1958, 0.2936], ["Mg", "4a", 0, 0.4087, 0.1375], ["Sb", "4a", 0, 0.1695, 0.723], ["As", "4a", 0, 0.4449, 0.7957]], "relaxed_in": "r²SCAN+rVV10", "starting_structure": "a calculated one from the Open Quantum Materials Database"}, "values": {"net_doping_per_cm3": [1e+18, 1e+19, 1e+20, 1e+21], "seebeck_coefficient_microvolt_per_K": {"300 K": [436, 251, 111, 28], "600 K": [560, 364, 186, 58], "900 K": [624, 429, 240, 88]}, "seebeck_coefficient_with_scattering_by_density_of_states_microvolt_per_K": {"300 K": [342, 161, 54, -5], "600 K": [464, 271, 108, -3], "900 K": [531, 338, 155, 12]}, "seebeck_coefficient_by_axis_microvolt_per_K": {"a": {"300 K": [423, 238, 104, 29], "600 K": [549, 354, 180, 62], "900 K": [618, 424, 237, 95]}, "b": {"300 K": [449, 263, 113, 20], "600 K": [562, 366, 182, 45], "900 K": [618, 421, 230, 70]}, "c": {"300 K": [452, 267, 122, 34], "600 K": [580, 385, 204, 64], "900 K": [643, 447, 256, 94]}}, "conductivity_over_relaxation_time_1e18_per_ohm_m_s": {"300 K": [0.051, 0.49, 4.2, 26], "600 K": [0.042, 0.41, 3.8, 24], "900 K": [0.034, 0.34, 3.2, 21]}, "conductivity_over_relaxation_time_by_axis_1e18_per_ohm_m_s": {"a": {"300 K": [0.08, 0.75, 5.9, 34], "600 K": [0.059, 0.58, 5.2, 31], "900 K": [0.047, 0.46, 4.3, 28]}, "b": {"300 K": [0.042, 0.41, 3.9, 21], "600 K": [0.037, 0.36, 3.4, 19], "900 K": [0.03, 0.29, 2.8, 16]}, "c": {"300 K": [0.03, 0.3, 3.0, 25], "600 K": [0.029, 0.29, 2.8, 22], "900 K": [0.026, 0.26, 2.5, 19]}}, "undoped_seebeck_coefficient_microvolt_per_K": {"600 K": -275, "900 K": -234}, "undoped_seebeck_coefficient_with_scattering_by_density_of_states_microvolt_per_K": {"600 K": -624, "900 K": -490}, "undoped_seebeck_coefficient_by_axis_microvolt_per_K": {"a": {"600 K": -452, "900 K": -368}, "b": {"600 K": 130, "900 K": 62}, "c": {"600 K": -182, "900 K": -150}}, "undoped_conductivity_over_relaxation_time_1e18_per_ohm_m_s": {"600 K": 2.1e-05, "900 K": 0.0022}, "undoped_conductivity_over_relaxation_time_by_axis_1e18_per_ohm_m_s": {"a": {"600 K": 3.7e-05, "900 K": 0.0039}, "b": {"600 K": 1.3e-05, "900 K": 0.0013}, "c": {"600 K": 1.3e-05, "900 K": 0.0015}}, "undoped_carriers_of_each_sign_per_cm3": {"600 K": 190000000000000.0, "900 K": 2.3e+16}, "fermi_level_below_the_valence_band_top_eV": {"300 K": [-0.06, 0.01, 0.1, 0.33], "600 K": [-0.19, -0.07, 0.07, 0.31], "900 K": [-0.36, -0.18, 0.01, 0.28]}, "conductivity_mass_in_electron_masses": {"300 K": [0.56, 0.58, 0.66, 1.1], "600 K": [0.68, 0.69, 0.74, 1.2], "900 K": [0.83, 0.83, 0.88, 1.3]}, "seebeck_mass_in_electron_masses": {"300 K": [0.64, 0.68, 0.88, 0.94], "600 K": [0.84, 0.85, 0.92, 0.99], "900 K": [0.93, 0.94, 0.97, 1.0]}, "highest_power_factor_over_relaxation_time_1e10_W_per_m_K2_s": {"300 K": 5.2, "600 K": 14, "900 K": 22}, "doping_at_that_power_factor_per_cm3": {"300 K": 1e+20, "600 K": 2e+20, "900 K": 3e+20}, "seebeck_coefficient_at_that_power_factor_microvolt_per_K": {"300 K": 107, "600 K": 141, "900 K": 159}, "gap_of_these_bands_eV": 1.24}, "ground_state": {"method": "r²SCAN+rVV10", "program": "dft", "energy_above_hull_meV_per_atom": 30, "magnetic_order": "none"}, "notes_on_the_results": {"notes": ["The bands are r²SCAN's, corrected by a fit to HSE06's own levels at 42 k-points. Near the edges the fit misses a point that is left out of it by about 3 meV, on average.", "The bands have a gap of 1.24 eV, against a gap of 1.04 eV in r²SCAN with spin–orbit coupling.", "Within 0.3 eV of their top, the valence bands have maxima at Γ (one valley) and at Γ (one valley, 0.07 eV lower).", "The sums count the calculated bands' states within 1.2 eV of the band edges, with BoltzTraP2's limit on the Fermi function's argument (fd._FD_XMAX) set to 60. For the second set, our script finds the mean squared velocity at each energy in bins of 0.005 meV, on up to eight randomly shifted k-meshes.", "BoltzTraP2 interpolated the bands from 327 k-points that symmetry leaves distinct, and misses further points near the edges by about 1 meV. The crystal's lattice planes lie up to 9.2 Å apart, so each k-point near a band edge was put on a line of 16 across the zone, at right angles to those planes. As a check, the sums were repeated with lines of half as many, and with a Fourier series that is smoother from one line to the next, each time with other random shifts. That changes the given tables of Seebeck coefficients and conductivities by 4% or less, with a coefficient's size taken as at least 86 μV/K and at most 500.", "The undoped values hang on the gap, and the coefficient above all on the assumption that electrons and holes have the same relaxation time. At 600 and 900 K they hold only for a perfect crystal, since a real one's defects can outnumber so few carriers. At 300 K so few carriers cross the gap that they aren't given."]}, "run_times": {"this_property": ["r²SCAN single point, 2 runs (10 atoms): 14 s (36 k-points) and 31 s (144 k-points) on 4 vCPUs (AMD EPYC).", "r²SCAN single point with band energies (10 atoms, 36 k-points, bands at 62 k-points): 15 s on 16 vCPUs (AMD EPYC).", "r²SCAN single point with band energies, 3 runs (10 atoms, 36 k-points): from 14 s (bands at 8 k-points) to 22 s (bands at 17 k-points) on 4 vCPUs (AMD EPYC), summing to 51 s.", "r²SCAN+SOC single point with band energies, 6 runs (10 atoms, 36 k-points): from 11 s (bands at 9 k-points) to 66 s (bands at 30 k-points) on 16 vCPUs, summing to 2.8 min.", "Gaussian-process model of a hybrid's correction to the bands, 3 runs: 1 to 2 s each on 4 vCPUs (AMD EPYC), summing to 5 s.", "HSE06+SOC single point with band energies, 4 runs (10 atoms, 36 k-points, light settings): from 1.7 min (bands at 6 k-points) to 4.8 min (bands at 9 k-points) on 32 vCPUs, summing to 12 min.", "r²SCAN+SOC single point with band energies, 2 runs (10 atoms, 36 k-points): 97 s (bands at 102 k-points) and 2.5 min (bands at 103 k-points) on 16 vCPUs (Intel Xeon).", "BoltzTraP2, band interpolation and Boltzmann transport, 3 runs (10 atoms, 20 bands): from 11 s (327 irreducible k-points) to 17 s (218 irreducible k-points) on 4 vCPUs (AMD EPYC), summing to 42 s.", "BoltzTraP2, band interpolation and search for valleys (10 atoms, 20 bands, 128 irreducible k-points): 3 s on 4 vCPUs (AMD EPYC).", "Together these used 8.2 vCPU-hours."]}}